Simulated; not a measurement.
{"what": "The passage of one Co atom through monolayer InSe with no defect.", "series": ["Metals through monolayer InSe with no defect (the metal changes)", "Co through openings in monolayer InSe (the opening changes)", "Co through sheets with no defect (the sheet changes)"], "method": "Plane-wave PAW DFT in our DFT code, with a smooth cutoff about 510 eV, Gaussian smearing of 0.01 eV, a dipole correction and a search for lower electronic states at each minimum and top. Structures, and every value that names no other method, are from r²SCAN+rVV10 on Γ alone, at its own lattice constant. The values of HSE06+rVV10, rev-vdW-DF2, RPBE are single points at those structures, and not their own minima or saddles. HSE06's rVV10 has our DFT code's own fitted damping. RPBE has no dispersion. Each value under energies includes the change that r²SCAN+rVV10 gave on a Γ-centred 3×3 k-mesh. The periodic cell is neutral, with one guest, and the sheet free-standing, with no substrate, metal film or field. Energies are static, with no zero-point or thermal terms, and with collinear spin and no spin–orbit coupling.", "search": "The learned potential PET-MAD-S 1.6 proposed the structures: it dropped the atom on up to ten spots of each face (or of one, where they're alike) and put it at 16 random places in the sheet, all within 2.9 Å of the cell's middle, and relaxed 3 ways through, of which 2 had their minima relaxed in DFT. The minima and tops given here were then relaxed in r²SCAN+rVV10, with every atom free and the cell fixed, the tops by a climbing elastic band. The atom was also dropped on any of the usual sites that those lacked in r²SCAN+rVV10 itself. The path is the lowest over all those hops, which may be joined through copies by symmetry. Hops that looked far lower than the highest weren't climbed. No path was tried on which the atom stays behind in place of one of the sheet's, so a lower route may exist.", "lab_check": "The barriers are unchecked, as we found no measured one for a metal's passage through a known opening. Against related measurements, mostly on supported sheets or bulk crystals, r²SCAN+rVV10 missed two of our marks. Taking a top under the free atom's energy plus 0.3 eV as passable, it gave 4 of 5 reported outcomes (3 of them inferred with DFT's help), but not the only one that was blocked, Au at bilayer silica. For K on graphene it gave a binding 46% (0.46 eV) stronger, and a height just over 7% lower, than those on graphite, against marks of 25% and 7%. It met our marks on 6 bond lengths in graphene's holes (1.2% off on average; 4 are EXAFS fits of N-doped carbon powders) and on adatoms' sites and magnetism (5 of 6 right, but not Co's site).", "known_errors": "The search can miss a lower path or minimum. A second one, with other random starts and twice the effort, moved 5 of 58 random cases' barriers by over 0.1 eV: one down by 0.4 eV (53%), and four up by 8 to 14%. Another learned potential led DFT to a barrier over 0.1 eV lower in 2 of 27 (by 4 to 5%), and to such a deeper minimum in 1 of 28 (by 7% of its binding). Cells about twice as large moved 10 barriers by 0.05 eV on average (1.5% of their mean, but 45% of the smallest), and their binding energies by up to 7%, though the cases that depend most on the k-mesh weren't among them. In 4 cases VASP, on the same structures, differed by up to 0.02 eV in the barrier (at most 8%) and up to 0.13 eV in the binding energy (29% of that one).", "definitions": "A minimum counts if the guest has pulled none of the sheet's atoms from its place, or else only where no other was found. A landing is the lowest such one that an atom dropped from that side relaxed into, which can lie within the sheet, or at which the proposed paths stopped at over 3.2 Å from the middle on that side, if the way from there has the same top. A barrier is the path's top over that landing, so it leaves out the energy to get away again afterwards. The binding energy is the free atom's and the empty sheet's, less that of the deepest minimum that counts, which needn't lie on the path. A height is over the sheet's middle plane, as that lies about the atom. The solid metal is hcp Co. An atom is out of its place if it has lost over half of its bonds or, except at a landing, if the guest has taken its site. Such exchanges weren't searched for, and can lie much deeper.", "empty_sheet": {"cell": "In32Se32", "unstrained_lattice_constant_A": 4.007, "faces_are_alike": true, "widest_straight_channel_radius_to_the_nuclei_A": 2.31, "cell_moment_muB": {"r²SCAN+rVV10": 0.0, "HSE06+rVV10": 0.0, "rev-vdW-DF2": 0.0, "RPBE": 0.0}, "highest_filled_and_lowest_empty_level_from_the_upper_vacuum_eV": {"r²SCAN+rVV10": [-6.32, -4.19], "HSE06+rVV10": [-6.59, -4.11]}}, "free_atom_moment_muB": {"r²SCAN+rVV10": 3.0, "HSE06+rVV10": 3.0, "rev-vdW-DF2": 3.0, "RPBE": 3.0}, "outcome": "A trap lies on the path, out of which the atom has to climb about 1.1 eV in r²SCAN+rVV10, more than the barrier from above.", "energies": {"barrier_from_above_eV": {"r²SCAN+rVV10": 0.6, "HSE06+rVV10": 0.54, "rev-vdW-DF2": 0.51, "RPBE": 0.62}, "binding_energy_eV": {"r²SCAN+rVV10": 3.04, "HSE06+rVV10": 2.19, "rev-vdW-DF2": 3.36, "RPBE": 2.59}, "top_over_the_free_atom_eV": {"r²SCAN+rVV10": -1.79, "HSE06+rVV10": -1.02, "rev-vdW-DF2": -2.26, "RPBE": -1.46}, "top_over_the_deepest_minimum_eV": {"r²SCAN+rVV10": 1.25, "HSE06+rVV10": 1.18, "rev-vdW-DF2": 1.1, "RPBE": 1.12}, "deepest_minimum_over_the_solid_metal_eV": {"r²SCAN+rVV10": 1.85}, "top_over_the_solid_metal_eV": {"r²SCAN+rVV10": 3.11}}, "agreement": {"barrier_from_above": "The 4 functionals span 0.11 eV (18% of r²SCAN+rVV10's value), and agree on the sign.", "binding_energy": "The 4 functionals span 1.17 eV (38% of r²SCAN+rVV10's value), and agree on the sign.", "top_over_the_free_atom": "The 4 functionals span 1.24 eV (69% of r²SCAN+rVV10's value), and agree on the sign."}, "landing_from_above": {"height_A": 2.58, "nearest_neighbours_A": {"Se": [2.34, 2.37, 2.53], "In": [2.5, 2.67, 2.73]}, "guest_hirshfeld_moment_muB": 1.34, "guest_bader_charge_e": 0.24, "largest_move_of_a_sheet_atom_A": 0.35, "cell_moment_muB": {"r²SCAN+rVV10": 1.0, "HSE06+rVV10": 1.0, "rev-vdW-DF2": 1.0, "RPBE": 1.0}, "highest_filled_and_lowest_empty_level_from_the_upper_vacuum_eV": {"r²SCAN+rVV10": [-5.25, -4.23], "HSE06+rVV10": [-5.29, -4.15]}}, "deepest_minimum": {"height_A": 0.0, "nearest_neighbours_A": {"In": [2.63, 2.63, 2.63, 2.63, 2.63, 2.63]}, "guest_hirshfeld_moment_muB": 1.11, "guest_bader_charge_e": -0.2, "largest_move_of_a_sheet_atom_A": 0.27, "cell_moment_muB": {"r²SCAN+rVV10": 1.0, "HSE06+rVV10": 1.0, "rev-vdW-DF2": 1.0, "RPBE": 1.0}, "highest_filled_and_lowest_empty_level_from_the_upper_vacuum_eV": {"r²SCAN+rVV10": [-5.24, -4.22], "HSE06+rVV10": [-5.8, -4.14]}}, "top_of_the_path": {"height_A": 1.72, "nearest_neighbours_A": {"In": [2.41, 2.64, 2.65], "Se": [2.46, 2.46, 2.64]}, "guest_hirshfeld_moment_muB": 1.36, "guest_bader_charge_e": 0.21, "largest_move_of_a_sheet_atom_A": 0.63, "cell_moment_muB": {"r²SCAN+rVV10": 1.0, "HSE06+rVV10": 1.0, "rev-vdW-DF2": 1.0, "RPBE": 1.0}, "highest_filled_and_lowest_empty_level_from_the_upper_vacuum_eV": {"r²SCAN+rVV10": [-5.2, -4.23], "HSE06+rVV10": [-5.14, -4.14]}, "energy_of_bending_the_sheet_alone_eV": 1.19}, "path": {"about": "From above to below, in r²SCAN+rVV10, without the finer mesh. Energies count from the landing from above, and the images' include the smearing's entropy.", "steps": [{"minimum_eV": 0.0, "height_A": 2.58, "nearest_neighbours_A": {"Se": [2.34, 2.37, 2.53], "In": [2.5, 2.67, 2.73]}}, {"hop": "climbed", "top_eV": 0.59, "images_height_A": [2.58, 2.47, 1.72, 0.92, 0.49, 0.46, -0.0], "images_eV": [0.0, 0.08, 0.59, 0.51, -0.33, -0.02, 0.14], "images_cell_moment_muB": [1.0, 1.0, 1.0, 1.0, 1.0, 1.0, 1.0], "its_dips_relaxed": [{"minimum_eV": -0.51, "height_A": 0.5, "nearest_neighbours_A": {"In": [2.56, 2.56, 2.6, 2.67, 2.67, 2.78], "Se": [2.57]}}]}, {"minimum_eV": 0.14, "height_A": -0.0, "nearest_neighbours_A": {"In": [2.6, 2.6, 2.63, 2.63, 2.63, 2.63]}}, {"hop": "climbed", "top_eV": 0.59, "images_height_A": [-0.0, -0.13, -0.47, -0.5, -0.97, -1.72, -2.58], "images_eV": [0.14, 0.16, -0.05, -0.25, 0.52, 0.59, 0.0], "images_cell_moment_muB": [1.0, 1.0, 1.0, 1.0, 1.0, 1.0, 1.0], "its_dips_relaxed": [{"minimum_eV": -0.51, "height_A": -0.5, "nearest_neighbours_A": {"In": [2.56, 2.56, 2.59, 2.67, 2.67, 2.79], "Se": [2.56]}}]}, {"minimum_eV": 0.0, "height_A": -2.58, "nearest_neighbours_A": {"Se": [2.34, 2.37, 2.53], "In": [2.5, 2.67, 2.73]}}]}, "structures": {"about": "Cartesian positions in Å, from r²SCAN+rVV10, of the guest and of 24 of the sheet's atoms about its way.", "cell": [[16.03, 0.0, 0.0], [-8.015, 13.882, 0.0], [0.0, 0.0, 19.0]], "empty": ["In 0.00 2.31 1.39", "In 0.00 2.31 -1.39", "Se 2.00 1.16 2.67", "Se 2.00 1.16 -2.67", "Se 0.00 4.63 2.67", "Se 0.00 4.63 -2.67", "In 2.00 -1.16 1.39", "In 2.00 -1.16 -1.39", "Se 4.01 -2.31 2.67", "Se 4.01 -2.31 -2.67", "In 4.01 2.31 1.39", "In 4.01 2.31 -1.39", "Se -4.01 -2.31 2.67", "Se -4.01 -2.31 -2.67", "In -4.01 2.31 1.39", "In -4.01 2.31 -1.39", "Se -2.00 1.16 2.67", "Se -2.00 1.16 -2.67", "In 0.00 -4.63 1.39", "In 0.00 -4.63 -1.39", "In -2.00 -1.16 1.39", "In -2.00 -1.16 -1.39", "Se 0.00 -2.31 2.67", "Se 0.00 -2.31 -2.67"], "landing_from_above": ["Co 0.18 -0.07 2.61", "In 0.03 2.31 1.40", "In 0.03 2.31 -1.39", "Se 2.03 1.32 2.98", "Se 2.00 1.17 -2.72", "Se -0.02 4.63 2.67", "Se 0.01 4.62 -2.67", "In 1.99 -1.14 1.26", "In 2.07 -1.20 -1.53", "Se 3.94 -2.28 2.62", "Se 4.08 -2.36 -2.80", "In 3.95 2.28 1.40", "In 3.98 2.29 -1.40", "Se -4.03 -2.31 2.67", "Se -4.00 -2.32 -2.66", "In -4.00 2.31 1.38", "In -3.99 2.30 -1.41", "Se -2.02 1.15 2.78", "Se -1.98 1.14 -2.65", "In 0.00 -4.55 1.40", "In 0.01 -4.60 -1.40", "In -2.00 -1.19 1.40", "In -1.99 -1.18 -1.38", "Se -0.14 -2.39 2.96", "Se -0.01 -2.31 -2.72"], "deepest_minimum": ["Co -2.00 1.16 0.00", "In -0.10 2.26 1.44", "In -0.10 2.26 -1.44", "Se 1.99 1.17 2.64", "Se 1.99 1.17 -2.64", "Se 0.01 4.61 2.64", "Se 0.01 4.61 -2.64", "In 2.00 -1.16 1.39", "In 2.00 -1.15 -1.39", "Se 4.00 -2.31 2.67", "Se 4.00 -2.31 -2.67", "In 4.01 2.33 1.39", "In 4.01 2.33 -1.39", "Se -3.99 -2.31 2.64", "Se -3.99 -2.31 -2.64", "In -3.91 2.26 1.44", "In -3.91 2.26 -1.44", "Se -2.00 1.16 2.93", "Se -2.00 1.16 -2.93", "In -0.01 -4.64 1.39", "In -0.01 -4.64 -1.39", "In -2.00 -1.05 1.44", "In -2.00 -1.05 -1.45", "Se -0.02 -2.31 2.64", "Se -0.02 -2.31 -2.64"], "top_of_the_path": ["Co 0.30 -0.17 1.75", "In 0.04 2.39 1.17", "In -0.05 2.44 -1.60", "Se 1.99 1.29 2.77", "Se 1.97 1.14 -2.65", "Se 0.03 4.58 2.62", "Se -0.03 4.76 -2.84", "In 2.38 -1.38 1.84", "In 1.62 -0.93 -0.98", "Se 4.35 -2.51 2.92", "Se 3.75 -2.16 -2.29", "In 4.02 2.29 1.40", "In 3.96 2.31 -1.38", "Se -3.96 -2.32 2.62", "Se -4.14 -2.35 -2.84", "In -3.93 2.27 1.29", "In -4.01 2.32 -1.49", "Se -1.88 1.08 2.56", "Se -2.04 1.18 -2.81", "In 0.03 -4.62 1.40", "In -0.03 -4.59 -1.38", "In -2.05 -1.23 1.17", "In -2.14 -1.18 -1.60", "Se -0.12 -2.37 2.77", "Se 0.00 -2.28 -2.65"]}, "run_times": ["relaxation with r²SCAN+rVV10 in our DFT code (4 atoms): 9 s on 8 vCPUs (AMD EPYC).", "starting structures, relaxed by the learned potential PET-MAD-S 1.6 (64 atoms): 29 s on 4 vCPUs (AMD EPYC).", "r²SCAN+rVV10 relaxations in our DFT code, with searches for lower electronic states, 13 runs (64 to 65 atoms): 48 to 830 s each on 16 vCPUs (AMD EPYC).", "a search for resting places and paths, by the learned potential PET-MAD-S 1.6 (65 atoms): 247 s on 8 vCPUs (AMD EPYC).", "r²SCAN+rVV10 climbing elastic band in our DFT code, with a search for lower electronic states at its top, 4 runs (65 atoms): 1,548 to 1,664 s each on 16 vCPUs (AMD EPYC).", "single points in our DFT code, with searches for lower electronic states, by r²SCAN+rVV10, rev-vdW-DF2, RPBE, 5 runs (1 to 65 atoms): 174 to 529 s each on 16 vCPUs (AMD EPYC).", "HSE06+rVV10 single point in our DFT code, started from r²SCAN+rVV10's, with searches for lower electronic states, 5 runs (1 to 65 atoms): 26 to 50 s each on one H200.", "single points in our DFT code, with searches for lower electronic states, by r²SCAN+rVV10 (64 atoms): 45 s on 16 vCPUs (AMD EPYC).", "r²SCAN+rVV10 relaxation of the solid metal in our DFT code (2 atoms): 12 s on 8 vCPUs (AMD EPYC)."]}